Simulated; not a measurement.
{"formula": "Zr2Pd2InSb", "space_group": "I-42d", "property": "refractive index and optical absorption", "method": {"name": "r²SCAN by independent particles, moved to HSE06's gap, without excitons, local fields, phonons or spin–orbit coupling", "program": "dft", "known_error": "In our tests on 54 crystals with direct gaps over 1.2 eV, it missed the refractive index measured below the gap by 3% on average, while Abbe numbers were about a quarter too high, and absorption near the edge was often only half the measured."}, "notes": ["If p, d or f levels of Sb form a band edge, spin–orbit coupling mixes them, which can brighten a weak or forbidden transition, though not one that parity forbids, and can shrink the spread between polarisations.", "The onsets share the error of HSE06's gap. In our tests on nine compounds of Pd, Pt or Ir without moments, none an oxide, fluoride or chloride, HSE06 missed the measured gap by 0.3 eV on average, either way.", "The remaining notes are on the crystal's structure and ground state.", "In an intermetallic compound, boride, carbide or silicide of a transition metal, the gap in r²SCAN can be too wide as well as too narrow."], "structure": {"cell": {"a": 6.351, "c": 12.755}, "sites": [["Zr", "8c", 0, 0, 0.2455], ["Pd", "8d", 0.2559, 0.25, 0.125], ["In", "4a", 0, 0, 0], ["Sb", "4b", 0, 0, 0.5]], "relaxed_in": "r²SCAN", "starting_structure": "a calculated one from the Open Quantum Materials Database"}, "values": {"refractive_index_at_long_wavelengths": 4.41, "electronic_permittivity": 19.4, "refractive_index_at_589_nm": 4.92, "refractive_index_at_589_nm_by_polarisation": {"across c": 4.78, "along c": 5.18}, "birefringence_at_long_wavelengths": 0.007, "birefringence_at_589_nm": 0.402, "abbe_number": null, "onset_of_direct_absorption_at_1_per_μm_eV": 0.82, "onset_above_band_gap_eV": 0.17, "onset_of_direct_absorption_at_10_per_μm_eV": 1.4, "direct_absorption_at_589_nm_per_μm": 44, "efficiency_of_an_ideal_solar_cell_0.5_μm_thick_by_direct_absorption_percent": 18.8}, "ground_state": {"method": "r²SCAN", "program": "dft", "energy_above_hull_meV_per_atom": 0, "magnetic_order": "none"}, "notes_on_the_results": {"notes": ["Every transition is moved up by 0.09 eV, which makes the least direct gap 0.65 eV, as in HSE06. That is also its band gap.", "The transition across r²SCAN's least direct gap, at Γ, is forbidden or nearly so: its Kane energy 2|p|²/m is under 0.01 eV. The first transition at that point whose mean Kane energy is 1 eV or more lies 1.08 eV higher.", "Some polarisation reaches 1 per μm at 0.79 eV, and at 0.88 eV all of them do, a spread of 0.10 eV. By axis, it is first reached at 0.88 eV across c and 0.79 eV along c.", "Up to 8 eV, the mean ε₂, smoothed, has peaks of 23 at 2.5 eV and 12 at 5.4 eV.", "Light of 589 nm lies above the direct gap, so the index there is the real part of a complex one, which we haven't tested and which can change fast with the wavelength. The mean index doesn't rise from 656 nm to 486, where it is 5.10 and 4.26, so it has no Abbe number.", "Sunlight (AM1.5G) offers 61.1 mA/cm² above the band gap of 0.65 eV, of which a film 500 nm thick on a mirror, with no reflection at its front, absorbs 53.9. With only the radiative loss of a perfect absorber with that gap, a film's efficiency would be 18.8%."]}, "run_times": {"this_property": ["HSE06 single point with band energies (12 atoms, 75 k-points, bands at 4 k-points): 64 s on 16 vCPUs (AMD EPYC).", "r²SCAN single point with independent-particle optics, 2 runs (12 atoms, 147 k-points): 36 s (1 k-point for the optics, 58 empty bands) and 13 min (89 empty bands) on 4 vCPUs (AMD EPYC).", "Together these used 70 vCPU-minutes."]}}